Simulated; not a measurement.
{"formula": "Bi2Sn2O7", "space_group": "Fd-3m", "property": "surface energy and band edges", "of": {"face": "(3 3 1)", "terminations": ["O, with O at 0.11 Å, 2 Bi (out of Bi3SnO4) at 0.41 Å and O at 0.72 Å beneath it as cut", "BiSnO4 (out of Bi3SnO4), with 2 O at 0.59 Å beneath it as cut"]}, "method": {"name": "r²SCAN on a slab", "program": "dft"}, "notes": ["The cut isn't flat, but goes round some atoms.", "The cut breaks 9.8 Bi–O (2.30 to 2.60 Å) and 7.3 Sn–O (2.07 Å) bonds per nm², for the two new faces together.", "The slab's two sides differ, so its energy and stress are their means, and any pair of numbers is in the order of the terminations.", "The slab is bare and stoichiometric. A learned potential (PET-OMat) chose its cut.", "The values leave out spin–orbit coupling.", "The remaining notes are on the crystal's structure and ground state.", "A real form can lie above another if it is made at high pressure or temperature. DFT can also misrank two forms, as r²SCAN puts rutile above anatase, and hcp Co above bcc.", "With spin–orbit coupling a gap in r²SCAN is usually too narrow, so it needn't be nearer the real one than the gap without."], "caution": "Some of these results are doubtful; see the notes after them.", "structure": {"origin_choice": 2, "cell": {"a": 10.625}, "sites": [["Bi", "16c", 0, 0, 0], ["Sn", "16d", 0.5, 0.5, 0.5], ["O", "8a", 0.125, 0.125, 0.125], ["O", "48f", 0.4191, 0.125, 0.125]], "relaxed_in": "r²SCAN", "starting_structure": "a calculated one from the Materials Project", "slab": {"atoms": 176, "thickness_A": 19.5, "surface_cell": {"a": 7.51, "b": 16.8, "gamma": 77.1}}}, "values": {"mean_surface_energy_J_per_m2": null, "ionisation_energy_eV": null, "electron_affinity_eV": null}, "ground_state": {"method": "r²SCAN", "program": "dft", "energy_above_hull_meV_per_atom": 22, "magnetic_order": "none"}, "notes_on_the_results": {"notes": ["As cut, the slab has an electric field inside, from a polar cut or from charge that passes between its sides, and it wasn't relaxed. Another termination of this face needn't have one. Such a field tilts a slab's levels, and makes its energy depend on its thickness. So its figures are unreliable, and none is given as a value.", "The remaining notes are on the crystal's structure and ground state.", "The crystal lies 22 meV per atom above another structure of this formula, one from OQMD in space group Cc.", "Without spin–orbit coupling, a wide gap in r²SCAN of an oxide of Bi is typically within about 10% of the measured edge of absorption."], "on_the_method": {"known_error": "None applies, since it gives no value."}}, "run_times": {"this_property": ["The learned potential PET-OMat, first guess at the structure, which DFT may not use (22 atoms): 9 s on 4 vCPUs (Intel Xeon).", "The learned potential PET-OMat, screening and relaxations of candidate slabs, 5 runs: from 79 s to 5.2 min (both of those: at most 128 atoms, 1 face) on 16 vCPUs, summing to 18 min.", "r²SCAN relaxation in a fixed cell, 4 runs (cell with vacuum): from 2.7 min (44 atoms, 9 k-points, 7 steps) to 35 min (110 atoms, 6 k-points, 12 steps) on 16 vCPUs (AMD EPYC), summing to 57 min.", "r²SCAN single point, 12 runs: from 31 s (66 atoms, 9 k-points, cell with vacuum) to 42 min (176 atoms, 9 k-points, cell with vacuum) on 16 vCPUs, summing to 88 min.", "r²SCAN single point, 6 runs: from 7 s (22 atoms, 36 k-points) to 82 s (44 atoms, 9 k-points, cell with vacuum) on 4 vCPUs (AMD EPYC), summing to 3.4 min.", "r²SCAN single point, 2 runs (176 atoms, 32 k-points, cell with vacuum): 77 min to 1.8 h each on 32 vCPUs (AMD EPYC).", "r²SCAN single point with band energies, 2 runs (cell with vacuum): 3.2 min (66 atoms, 9 k-points, bands at 16 k-points) and 12 min (110 atoms, 6 k-points, bands at 14 k-points) on 16 vCPUs (AMD EPYC).", "r²SCAN single point with band energies, 2 runs (22 atoms, bands at 1 k-point): 4 s (16 k-points) and 5 s (3×3×3 k-mesh) on 4 vCPUs (AMD EPYC).", "HSE06 single point with band energies (22 atoms, 16 k-points, bands at 2 k-points): 18 s on 16 vCPUs (AMD EPYC).", "HSE06 single point (44 atoms, 4 k-points, cell with vacuum): 5.8 min on 16 vCPUs (AMD EPYC).", "Together these used 147 vCPU-hours.", "These runs were for 6 cuts of its faces together."]}}